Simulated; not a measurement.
{"formula": "BaO", "space_group": "Fm-3m", "property": "the electronic and static permittivities, Born charges and optical vibrations at Γ", "method": {"name": "the dielectric response, starting from the crystal as relaxed in PBE+D3", "program": "our DFT code", "run_in": "PBE+D3", "as_run": ["Our DFT code calculated the response to a field and the vibrations at Γ by perturbation theory in PBE+D3, for the relaxed crystal."], "by_quantity": ["birefringence: PBE+D3, of the electrons alone, at long wavelengths; in size", "refractive index: PBE+D3, of the electrons alone, at long wavelengths"], "in_general": "Perturbation theory gives the electronic permittivity and, except in most magnets, the Born charges. Where it can't take the ground state's functional, another stands in. Harmonic vibrations give the ions' part. Against measurements, r²SCAN's electronic permittivity was typically 5% off (HSE06's 2%), at worst 31% high or 66% low, and the top frequency 3%. Across 120 crystals, r²SCAN's static permittivity was typically 4% off below 20, and 21% above. Our DFT code gives the electrons' response and force constants. A repeat uses VASP. Our own scripts take slopes where runs give only forces or Berry phases, impose symmetry and sum rules, find the modes, and apply Gonze and Lee's formulas."}, "notes": ["Our DFT code calculated the response to a field and the vibrations at Γ by perturbation theory in PBE+D3, for the relaxed crystal."], "structure": {"cell": {"a": 5.529}, "sites": [["Ba", "4a", 0, 0, 0], ["O", "4b", 0.5, 0.5, 0.5]], "relaxed_in": "PBE+D3", "starting_structure": "a measured one from the Crystallography Open Database"}, "values": {"electronic_permittivity": 4.19, "static_permittivity": 84.4, "refractive_index": 2.048, "birefringence": 0, "lowest_optical_vibration_at_Γ_in_cm⁻¹": 88, "highest_vibration_at_Γ_without_the_longitudinal_shift_in_cm⁻¹": 88, "highest_vibration_at_Γ_with_the_longitudinal_shift_in_cm⁻¹": 393}, "notes_on_the_results": {"notes": ["Electronic permittivity ε∞, with the ions held: 4.19. Well below the gap and above the vibrations, the mean gives a refractive index of 2.048.", "Born charges in e, as means over directions: Ba +2.75, O −2.75.", "Static permittivity, with the ions free and the cell held: 84.4. The ions' part comes from the vibration at 88 cm⁻¹, whose kinetic energy is 90% O and 10% Ba.", "Optical vibrations at Γ, without the longitudinal shift, in cm⁻¹: 88* (×3). Those marked * are infrared-active. With the field that a long polar wave brings, the highest frequency in any direction is 393 cm⁻¹."]}, "run_times": {"this_calculation": ["Our DFT code, PBE+D3 DFPT Γ-point phonons, permittivity and Born charges with their ground state (2 atoms, 7×7×7 k-mesh, 8×8×8 k-mesh for the field's response in a reduced basis): 6 s on 4 vCPUs (Intel Xeon)."]}}